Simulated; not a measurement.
{"formula": "PtIrSe4", "space_group": "P2/m", "property": "optical response and colour of a metal", "method": {"name": "r²SCAN+rVV10", "program": "dft", "known_error": "In our tests on 21 metals, its reflectance near 633 nm missed the measured one by 4 percentage points in the median, but by 19 to 28 in copper, TiN and AuAl₂, and in an earlier test by 38 in VN."}, "notes": ["The spectrum is that of independent particles, without local fields or spin–orbit coupling. The free electrons' damping isn't calculated, but taken as 0.1 eV. The transitions between bands are smeared by 0.1 eV, and their lifetimes, which would smooth peaks and dips, are left out.", "A reflectance is a flat surface's at normal incidence, and the colour is that of its mirror reflection in daylight. They and ε are means over polarisations. The film is free-standing and has that mean ε, and the sunlight is AM1.5G. The sphere is far smaller than the wavelength, and a value for a range is a mean over photon energy.", "Local fields would change ε most for light polarised perpendicular to its layers.", "The lowest plasmon is taken as the first energy at which ε₁ rises through zero with an ε₂ under 2, or under 5 if that zero is sharp. The strongest peak of energy loss can lie far higher. Over 8 eV ε₁ often grazes zero, so the plasmon can be many eV wide, and another zero could have counted. Its energy hasn't been tested against measurement."], "structure": {"cell": {"a": 5.039, "b": 3.72, "c": 6.437, "beta": 90.45}, "sites": [["Pt", "1a", 0, 0, 0], ["Ir", "1f", 0, 0.5, 0.5], ["Se", "2m", 0.2549, 0, 0.3407], ["Se", "2n", 0.2528, 0.5, 0.8311]], "relaxed_in": "r²SCAN+rVV10", "starting_structure": "a calculated one from the Alexandria database"}, "values": {"unscreened_plasma_energy_of_free_electrons_eV": 3.72, "least_unscreened_plasma_energy_over_polarisations_eV": 2.97, "polarisation_of_plasmon_and_onset": "in the direction in which the crystal conducts best", "lowest_plasmon_eV": 21.8, "interband_onset_eV": null, "reflectance_percent": {"450 nm": 47, "550 nm": 45, "633 nm": 44, "650 nm": 44}, "permittivity_at_633_nm": {"ε1": 7.0, "ε2": 15}, "interband_ε2": {"0.5 eV": 17, "0.75 eV": 21, "1 eV": 29, "1.25 eV": 20, "1.5 eV": 15, "2 eV": 16, "3 eV": 14, "5 eV": 5.9}, "colour_CIELAB": {"L*": 73, "a*": 0, "b*": -1, "C*": 1}, "sunlight_absorbed_by_an_opaque_piece_percent": 51, "daylight_through_a_10_nm_film_percent": 27, "width_of_hyperbolic_range_eV": 0.0, "absorption_of_a_small_sphere_in_water_um2_per_um3": {"400 to 700 nm": 13, "700 to 1350 nm": 6.4}, "mean_interband_ε2_from_800_to_2500_nm": 21}, "ground_state": {"method": "r²SCAN+rVV10", "program": "dft", "energy_above_hull_meV_per_atom": 20, "magnetic_order": "none"}, "notes_on_the_results": {"notes": ["The free electrons' plasma energy is 3.72 eV (4.1 along b, 4.0 along c and 3.0 along a). The plasmon is given for light polarised in the direction in which the crystal conducts best. That polarisation's ε₁ first rises through zero at 0.73 eV, but with an ε₂ of 25 that is too damped to count as a plasmon. The lowest zero that is sharp, or has little loss, is the plasmon at 21.80 eV.", "Up to 8 eV, the mean ε₂ of the transitions between bands has local peaks of 29 at 1.0 eV and 6.9 at 6.9 eV. For light polarised in the direction in which the crystal conducts best, the ε₂ of the transitions between bands is already over 1 at 0.3 eV, the lowest energy that is looked at, so no onset is given. A clear window, in which it stays under 1 just above the plasmon, is looked for only where the plasmon lies under 5 eV.", "At 633 nm, depending on the polarisation, the reflectance runs from 39 to 49%, a contrast of 9 points by the unrounded values.", "The absorption of a small sphere of it in water has no strong, clear peak between 0.5 and 5 eV, but rises to 62 μm² per μm³ by 5 eV. The sphere's plasmon needs ε₁ near −3.5 and a small ε₂.", "From 2.85 eV to 5.43 eV, ε₁ is negative for one polarisation and positive for another, and that is the widest of several such stretches. But to count as hyperbolic it has to be larger in size than ε₂ in both, and no such range is 0.05 eV wide. Within that stretch it comes nearest at 4.66 eV, where ε is −3.0 + 6.1i along b and 3.0 + 6.0i at 13° from a."]}, "run_times": {"this_property": ["r²SCAN+rVV10 single point with independent-particle optics (6 atoms, 480 k-points, 240-point k-mesh for the optics, 96 bands, k·p interpolation between the k-points): 81 s on 4 vCPUs (AMD EPYC)."]}}